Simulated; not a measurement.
{"formula": "CaTi2O5", "space_group": "C2", "property": "quasiparticle band gap", "method": {"name": "G₀W₀ from r²SCAN with the DFT code's correction for the incomplete basis, without phonons or spin–orbit coupling", "program": "The DFT code, with the basis correction from", "known_error": "In our tests on 28 compounds of Ti, V or Cr, G₀W₀ from r²SCAN with the basis correction and the self-energy's diagonal alone missed 9 measured band gaps by 0.3 eV on average (by 6% in the median) and by 0.9 at worst, and was too wide in 7 and too narrow in 2. It lay from 0.27 eV below to 2.61 eV above the 19 measured optical gaps, which excitons can lower, and differed from them by 32% in the median. Spin–orbit coupling was included in 24 of those tests."}, "notes": ["Excitons absorb light below this gap: by some tens of meV in a covalent semiconductor, by up to several tenths of an eV in an oxide, and by 1 to 4 eV where molecular ions or separate groups, such as NO₂⁻ or VO₄³⁻, hold them.", "Coordinates of k are in the reciprocal axes of the conventional cell."], "structure": {"cell": {"a": 16.836, "b": 3.795, "c": 9.074, "beta": 100.66}, "sites": [["Ca", "2a", 0, 0, 0], ["Ca", "4c", 0.1613, 0.9964, 0.5229], ["Ti", "4c", 0.0404, 0.5142, 0.7061], ["Ti", "4c", 0.1551, 0.494, 0.1916], ["Ti", "4c", 0.2075, 0.4923, 0.8706], ["O", "2b", 0, 0.494, 0.5], ["O", "4c", 0.0448, 0.993, 0.7195], ["O", "4c", 0.0447, 0.4928, 0.1776], ["O", "4c", 0.1135, 0.4931, 0.9359], ["O", "4c", 0.1568, 0.4947, 0.6751], ["O", "4c", 0.1696, 0.9937, 0.1654], ["O", "4c", 0.1956, 0.4951, 0.3889], ["O", "4c", 0.2376, 0.993, 0.8936]], "relaxed_in": "r²SCAN", "starting_structure": "a guess, made by putting other elements into another crystal's structure, and relaxing or resizing it with learned potentials"}, "values": {"band_gap_eV": 3.83, "gap_type": "indirect", "valence_top_at": "zone-boundary point k = (0.5, 0.5, −0.5)", "conduction_bottom_at": "zone-boundary point k = (1, 0, −0.5)", "least_direct_gap_eV": 4.48, "least_direct_gap_at": "zone-boundary point k = (1, 0, −0.5)", "numerical_error_eV": 0.25, "quasiparticle_weight_at_valence_top": 0.73, "quasiparticle_weight_at_conduction_bottom": 0.75, "gap_between_the_same_states_in_r²SCAN_eV": 2.51, "gap_between_the_same_states_with_bare_exchange_eV": 14.4}, "ground_state": {"method": "r²SCAN", "program": "dft", "energy_above_hull_meV_per_atom": 44, "band_gap_eV": 2.51, "magnetic_order": "none"}, "notes_on_the_results": {"notes": ["On 24 k-points, with the screening and the empty bands cut off at 100 eV, G₀W₀'s gap is an unconverged 3.91 eV between the final edge states. Extrapolating the mesh, from 10 and 24 points, changes that by −0.01 eV. The DFT code's own correction for the incomplete basis, taken from two further runs on that finer mesh, one without it and one with it and with the program's own choice of bands and screening cutoff, changes it by −0.07 eV. The numerical error is about ±0.25 eV, mostly from the basis. The basis's share of that error isn't measured for this crystal, but is taken as 40% of the correction, and at least 0.25 eV.", "The compact d levels of Ti converge very slowly with the basis in GW, so where they form a band edge, the gap rests on the DFT code's correction for that basis, and may be off by a few tenths of an eV. Its accuracy isn't established for Ti, where the error may be larger.", "As is usual, this G₀W₀ takes only the self-energy's diagonal, and linearises the quasiparticle equation. The weights Z are from the runs without the basis correction.", "The DFT code gives the quasiparticle levels and their correction for the basis, and our own scripts extrapolate them in k-points and interpolate them onto a denser mesh of k-points.", "The remaining notes are on the crystal's structure and ground state.", "The crystal lies 44 meV per atom above another structure of this formula, one built by analogy with a form of CaGe₂O₅, in space group Pbam."]}, "run_times": {"this_property": ["G₀W₀@r²SCAN quasiparticle energies with their ground state (24 atoms, 10 k-points, 743 bands, 100 eV screening cutoff): 3.5 min on 4 vCPUs (Intel Xeon).", "G₀W₀@r²SCAN quasiparticle energies with their ground state (24 atoms, 24 k-points, 743 bands, 100 eV screening cutoff): 93 s on 16 vCPUs (Intel Xeon).", "r²SCAN single point with band energies (24 atoms, 36 k-points, bands at 10 k-points): 30 s on 4 vCPUs (Intel Xeon).", "G₀W₀@r²SCAN quasiparticle energies without the basis correction, with their ground state (24 atoms, 24 k-points, 743 bands, 100 eV screening cutoff): 12 min on 4 vCPUs (Intel Xeon).", "G₀W₀@r²SCAN quasiparticle energies with the basis correction, with their ground state (24 atoms, 24 k-points, 528 bands, 100 eV screening cutoff): 17 min on 4 vCPUs (Intel Xeon).", "Together these used 2.6 vCPU-hours."]}}